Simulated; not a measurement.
{"formula": "Cs3OCl", "space_group": "Pnma", "property": "lattice thermal conductivity", "of": {"temperature_K": 600}, "method": {"name": "the phonons' Boltzmann equation with three-phonon, four-phonon and isotope scattering, and wave-like tunnelling between branches, on forces from r²SCAN+rVV10", "program": "The DFT code, phono3py 4.13 and FourPhonon 1.3, with our own scripts for the force constants", "known_error": "In our tests near 300 K, some in PBEsol, crystals that were too anharmonic for this method or had imaginary modes came out at 0.3 to 4 times the measured value."}, "notes": ["An element's sites are numbered in the order in which the structure lists them.", "Wavevectors q are in the reciprocal axes of the conventional cell.", "The remaining notes are on the crystal's structure and ground state.", "The gap in r²SCAN+rVV10 is typically 20 to 30% too narrow, by our tests."], "caution": "Some of these results are doubtful; see the notes after them.", "structure": {"cell": {"a": 9.389, "b": 4.379, "c": 16.178}, "sites": [["Cs", "4c", 0.0301, 0.25, 0.1006], ["Cs", "4c", 0.1714, 0.25, 0.5007], ["Cs", "4c", 0.2875, 0.25, 0.7894], ["O", "4c", 0.1639, 0.25, 0.9377], ["Cl", "4c", 0.4237, 0.25, 0.1708]], "relaxed_in": "r²SCAN+rVV10", "starting_structure": "a measured one from the Crystallography Open Database"}, "values": {"conductivity_W_per_m_K": null}, "ground_state": {"method": "r²SCAN+rVV10", "program": "dft", "energy_above_hull_meV_per_atom": 0, "magnetic_order": "none"}, "notes_on_the_results": {"notes": ["The conductivity isn't settled, since in displacements as large as thermal motion's at 600 K the cubic forces are 41.2% of the harmonic ones, and we trust force constants of the lattice at rest only up to 30%. The fitted force constants give no imaginary phonon.", "Its phonons' widths are on average 21.1% of their frequencies, counting none as over 100%, where we trust this perturbation theory only up to 8%. Without four-phonon scattering, whose calculated rates are unsure once they are so high, the mean width would be 13.6%. The solution itself came to 0.39 W/(m K), as a mean over directions. That and the figures below may be far off, and count as no values. In our tests, crystals that were too anharmonic mostly came out at 0.4 to 0.9 times their measured conductivities, but CuI at 4 times. The force constants were fitted to the forces in 70 randomly displaced supercells, with Born charges found by perturbation theory with r²SCAN.", "By direction, the solution came to 0.37 W/(m K) along a, 0.51 along b and 0.29 along c.", "The heat capacity is 1.24 MJ/(m³ K). In displacements as large as classical thermal motion's, the cubic forces are 41% of the harmonic ones. The strongest bonds set that figure, which says little of a loosely held atom. Over all the modes, most of which carry little heat, the phonons' widths are on average 21.1% of their frequencies, and would be 13.6% without four-phonon scattering. Four-phonon collisions make 25% of the scattering of those that carry the heat.", "Half of the heat is carried by phonons below 25 cm⁻¹, and nine tenths below 125, in a spectrum that reaches 323. Half is carried by free paths of over 3.2 nm, in modes that hold 1.9% of the heat capacity. Half is carried by phonons that are faster than 1.2 km/s, and half by those that live longer than 2.7 ps. These medians follow whichever modes still carry the heat, so more scattering can raise them.", "By frequency, in steps of 20 cm⁻¹ from zero, the shares of the heat are 33, 38, 10, 6, 1, 1, 1, 2, 2 and 1%, with 4% above 200. By branch, counted from the lowest at each wavevector, the first 6 carry 19, 17, 12, 6, 11 and 3%, and the other 54 together 33%.", "These are the 8 modes with the largest shares of the heat on this mesh of 315 wavevectors, each with its number of equivalent wavevectors, its frequency, speed and lifetime, and their joint share: branch 5 at q = (1/7, 1/15, 1/3), ×8, 25 cm⁻¹, 2.3 km/s, 4.0 ps, 2.6%; branch 5 at q = (1/7, 0, 1/3), ×4, 21 cm⁻¹, 2.3 km/s, 5.9 ps, 2.3%; branch 5 at q = (0, 1/15, 1/3), ×4, 22 cm⁻¹, 2.3 km/s, 5.0 ps, 2.0%; branch 3 at q = (0, 1/15, 0), ×2, 13 cm⁻¹, 2.5 km/s, 9.0 ps, 1.8%; branch 3 at q = (1/7, 1/15, 0), ×4, 20 cm⁻¹, 2.6 km/s, 4.4 ps, 1.8%; branch 1 at q = (1/7, 0, 0), ×2, 7 cm⁻¹, 1.4 km/s, 29 ps, 1.8%; branch 3 at q = (1/7, 0, 0), ×2, 12 cm⁻¹, 2.3 km/s, 9.4 ps, 1.6%; branch 2 at q = (1/7, 1/15, 0), ×4, 10 cm⁻¹, 1.3 km/s, 14 ps, 1.4%. The modes nearest Γ also stand for the longer waves that the mesh misses, so their shares, and those of the lowest frequencies, depend on the mesh. The four-phonon rates are sampled at random, so the lifetime and share of a mode that is scattered mostly that way can be far off.", "It would be 19% higher without four-phonon scattering, the same with one isotope of each element, and the same by relaxation times, which treat every collision as resisting the flow. Tunnelling between modes gives 51% of it, or 0.20 W/(m K), which is left out of the shares of the heat above. Our own correction for the longest sound waves, which phono3py's mesh samples poorly, gives 5% of the conductivity. In grains of 100 nm, whose walls scatter every phonon, it is 0.38 W/(m K), or 97% as much. That includes 0.20 W/(m K) of tunnelling, which was calculated again with the walls' scattering added to the modes' widths. Of the heat in those grains, tunnelling aside, half is carried below 27 cm⁻¹ and nine tenths below 139, and the lowest three branches carry 46%. With tunnelling, the conductivity within such a grain is 0.35 W/(m K) along a, 0.49 along b and 0.28 along c. Tunnelling isn't calculated again for the mean values without four-phonon scattering and with one isotope of each element, but is held at 0.20 W/(m K).", "By the fitted force constants, the lowest optical mode at Γ is 22 cm⁻¹, moving the atoms mostly along a, with 94% of its kinetic energy on Cs (46% on Cs2 and 40% on Cs1); and the lowest mode of the waves that double the cell, at q = (0, 0, 1/2), is 13 cm⁻¹, moving the atoms mostly along a, with 90% of its kinetic energy on Cs (32% on Cs2 and 31% on Cs1). Under 40 cm⁻¹ the fit can be off by tens of cm⁻¹, and can hide a weak instability. A mode can be low because its atoms are heavy, so these shares needn't show which atom is held most loosely.", "At 600 K its phonons are strongly damped. Heat then also shifts their frequencies, which is left out, and can change the value by a third or more.", "A separate calculation of its harmonic spectrum, by frozen waves, found no imaginary mode at its own wavevectors.", "The remaining notes are on the crystal's structure and ground state.", "Learned potentials relaxed some other structures of this formula and put them higher, and DFT didn't calculate them, so one may still be lower."]}, "run_times": {"this_property": ["Drawing of randomly displaced supercells: 2 s on 4 vCPUs (AMD EPYC).", "r²SCAN+rVV10 single point, 74 runs: from 9 s (60 atoms, 2 k-points) to 41 s (100 atoms, 4 k-points) on 16 vCPUs (AMD EPYC), summing to 21 min.", "r²SCAN DFPT permittivity and Born charges with their ground state (20 atoms, 30 k-points, further k-points of its own for the field's response): 36 s on 16 vCPUs (AMD EPYC).", "phono3py and FourPhonon, phonon Boltzmann transport with three-phonon scattering and randomly sampled four-phonon processes, after a fit of force constants to given forces (20 atoms, 315 three-phonon q-points): 4.0 min on 16 vCPUs (AMD EPYC).", "Together these used 6.9 vCPU-hours."]}}